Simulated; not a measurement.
{"formula": "CeAuAsO", "space_group": "P4/nmm", "property": "magnetic ground state among collinear orders", "method": {"name": "r²SCAN", "program": "dft", "known_error": "On compounds of Ce, Yb and the actinides in our tests, it told rightly whether a magnet has a net moment or is an antiferromagnet in 29 of 41, and gave moments to 30 of 43 that have no magnetic order. Its competing phases and elements may have used any of our builds. Put on one zero, their energies agreed within 0.13 meV per atom in nine of ten, but about one magnetic run in fifty ended in another state."}, "notes": ["The moments are spins alone, and a site's is that within a sphere whose radius is about 0.4 of its atom's shortest bond.", "The values with spin–orbit coupling rest on a further run, with no atom moved and the spins started along c. All the others leave it out.", "r²SCAN leaves the 4f electron of trivalent Ce at the Fermi level, which can make an insulator a metal. A partly filled 4f shell has several states in r²SCAN, and a calculation can end in one that is up to 0.1 eV per atom above the lowest.", "The moment on Ce is the spin alone, without the orbital moment, which opposes the spin and is usually larger."], "caution": "Some of these results are doubtful; see the notes after them.", "values": {"magnetic_order": "antiferromagnetic", "kind_of_order_is_decided_in_this_method": false, "net_moment_μB_per_formula_unit": 0.0, "site_moments_μB": {"Ce": [0.33, -0.33], "As": [0.04, -0.04]}, "with_spin_orbit": {"sizes_of_spin_moments_μB": {"Ce": 0.31}}, "without_it_on_the_same_k_points": {"sizes_of_spin_moments_μB": {"Ce": 0.33}}, "list_of_orders": [{"order": "the ground state's order (spins opposed in none of the Ce–Ce pairs at 3.76 Å, none at 6.83 Å and all at 6.87 Å)", "energy_meV_per_magnetic_atom": -2.1}, {"order": "parallel spins on Ce with the smaller Ce opposed", "energy_meV_per_magnetic_atom": -0.9}, {"order": "no moments", "energy_meV_per_magnetic_atom": 0}]}, "structure": {"origin_choice": 2, "cell": {"a": 4.045, "c": 8.694}, "sites": [["Ce", "2c", 0.25, 0.25, 0.3599], ["Au", "2a", 0.75, 0.25, 0], ["As", "2c", 0.25, 0.25, 0.7971], ["O", "2b", 0.75, 0.25, 0.5]], "relaxed_in": "r²SCAN", "starting_structure": "a calculated one, made by putting other elements into a structure from the Materials Project or the Crystallography Open Database and relaxing it with the learned potential PET-OMat"}, "ground_state": {"method": "r²SCAN", "program": "dft", "energy_above_hull_meV_per_atom": 42}, "notes_on_the_results": {"notes": ["By their coarse meshes of k-points, the list's energies can be several meV off.", "The magnetic order is undecided, since the lowest states are too close to rank with confidence. The values are for one of them. Spins are parallel out to 6.84 Å, and opposed in all of the Ce–Ce pairs at 6.88 Å and in none at 8.09 Å. The spins form (001) layers 2.4 to 6.3 Å apart, two up and two down. Only some starts reach its moments, and DFT often gives such a metal moments that the real one lacks, so this one's may not be real.", "This is the lowest state found from eight collinear starts. The list's distances and energies, per Ce, are from rougher runs with fewer k-points, on the structure relaxed from parallel spins. With the two compared states relaxed and with the full k-points, this state lies 0.6 meV per Ce below the state whose large Ce spins are parallel.", "Spin–orbit coupling takes the ground state's density of states at the Fermi level from 0.42 to 0.54 per eV per atom."]}}